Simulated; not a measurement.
{"formula": "CuFeO2", "space_group": "R-3m", "property": "relaxed structure and ground state", "method": {"name": "PBE+U (U = 3.5 eV on Fe)", "program": "dft", "in_general": "The crystal is relaxed with density functional theory in a plane-wave PAW code, using PBE+U, with spin. That is PBE, a GGA functional, with Dudarev's U of 2.4 eV on V, 2.8 eV on Cr, 3.9 eV on Mn, 3.5 eV on Fe, 3.32 eV on Co, 6.2 eV on Ni, 4.38 eV on Mo and 6.2 eV on W. DFT starts from a learned potential's guess (PET-MAD or PET-OMat) where that lies near the starting structure, and from the starting structure too where the guess goes far. A few collinear magnetic orders are tried wherever a moment survives, and the relaxation keeps the starting symmetry unless such an order, or an order of the orbitals, lowers it. All this is at 0 K, for perfectly ordered crystals, without zero-point energy, spin–orbit coupling or long-range dispersion forces. Each U acts on the metal's d orbitals, made orthogonal to its neighbours' orbitals. The values are those that Wang et al. use (2021, Sci. Rep. 11, 15496), but we refitted V's, Cr's and Fe's to measured enthalpies, since theirs act on other orbitals and are too strong on these. With a U the d electrons can settle in several states, so the DFT code searches for the lowest within the cell. Where its orbitals have less symmetry than the crystal, the atoms are free to follow.", "caveats": ["The reference energies of O₂, F₂, Cl₂ and each metal with a U, and most values of U, were fitted to measured formation enthalpies, which may have included this crystal's."]}, "values": {"volume_Å3_per_atom": 11.87, "density_g_per_cm3": 5.3, "formation_energy_eV_per_atom": -1.246, "band_gap_eV": 0.91, "least_direct_gap_eV": 1.02, "magnetic_order": "antiferromagnetic", "net_spin_moment_μB_per_formula_unit": 0.0, "largest_atomic_spin_moment_μB": 3.89}, "structure": {"cell": {"a": 3.091, "c": 17.214}, "sites": [["Cu", "3a", 0, 0, 0], ["Fe", "3b", 0, 0, 0.5], ["O", "6c", 0, 0, 0.1069]], "relaxed_in": "PBE+U (U = 3.5 eV on Fe)", "starting_structure": "a measured one from the Crystallography Open Database", "before_relaxation": {"space_group": "R-3m", "cell": {"a": 3.035, "c": 17.166}, "sites": [["Cu", "3a", 0, 0, 0], ["Fe", "3b", 0, 0, 0.5], ["O", "6c", 0, 0, 0.104]]}}, "measured": ["Measured at an unlisted temperature: a = 3.035 Å and c = 17.166 Å (Solid State Sciences 5, 1239, 2003; COD 1533117). The relaxed volume is 4.0% larger. In the measured cell, the relaxed fractional coordinates put every atom within 0.05 Å of its measured place."], "notes_on_the_results": {"notes": ["Relaxed CuFeO₂: space group R-3m, 4 atoms in the primitive cell, 11.87 Å³ per atom, 5.30 g/cm³", "Neighbours: Cu has 2 O at 1.84 Å (180° apart). Fe has 6 O at 2.06 Å [FeO₆ octahedron, angles 83 to 97°]. O has 1 Cu at 1.84 Å and 3 Fe at 2.06 Å. The shortest Cu–Cu distance is 3.09 Å, Fe–Fe 3.09 Å and Cu–Fe 3.38 Å.", "Formation energy: −1.246 eV per atom, from fcc Cu (space group Fm-3m), Fe's fitted energy and O₂'s fitted energy.", "Magnetism: antiferromagnetic, with no net moment. Spins are opposed in 2/3 of the Fe–Fe pairs at 3.09 Å. The moments within atomic spheres, whose radii are about 0.4 of each atom's shortest bond and so grow with it, are Fe ±3.89, O ±0.08 μB.", "This is the lowest state found from nine collinear starts. On the structure relaxed from parallel spins, rougher runs with fewer k-points give the states these energies in meV per Fe, by the share of Fe–Fe pairs that are opposed: this order (2/3 at 3.08 Å, 1/3 at 5.34 Å and 2/3 at 6.03 Å), −39; 2/3 at 3.08 Å, 1/3 at 5.34 Å and half at 6.03 Å, −37; 2/3 at 3.08 Å, 1/3 at 5.34 Å and 1/3 at 6.03 Å, −36; 2/3 at 3.08 Å, 2/3 at 5.34 Å and 2/3 at 6.03 Å, −34; parallel, 0. With each relaxed and with the full k-points, this state lies 42 meV per Fe below parallel spins. The list leaves out further states, from −31 up.", "This order strains the crystal by up to 0.3% and shifts atoms by up to 0.01 Å, which is averaged out in the structure above.", "Occupations of the d shells' natural orbitals, out of 1 for each spin, with U = 3.5 eV on Fe: Fe, majority 1.00 × 3, 0.99 × 2 and minority 0.31, 0.30, 0.10, 0.09, 0.07.", "Band gap (PBE+U): 0.91 eV, indirect. The least direct gap is 1.02 eV. That is in the zone of the magnetic cell, which is 4 times as large as the crystal's primitive cell and folds its bands."]}, "run_times": {"this_calculation": ["PBE+U single point, 12 runs (spin-polarised): from 4 s (4 atoms, 256 k-points, light settings) to 29 s (8 atoms, 432 k-points) on 4 vCPUs, summing to 2.5 min.", "PBE+U single point (16 atoms, 216 k-points, spin-polarised): 9 s on 16 vCPUs (AMD EPYC).", "PBE+U relaxation (4 atoms, 400 k-points, spin-polarised, 6 steps): 12 s on 4 vCPUs (Intel Xeon).", "PBE+U relaxation, 2 runs (spin-polarised): 4 s (8 atoms, 200 k-points, 5 steps) and 8 s (16 atoms, 120 k-points, 6 steps) on 16 vCPUs (AMD EPYC).", "PBE+U single point (4 atoms, 256 k-points, light settings): 2 s on 4 vCPUs (AMD EPYC).", "PBE+U single point with band energies, 2 runs (16 atoms, 216 k-points, spin-polarised): 14 s (bands at 61 k-points) and 46 s (bands at 202 k-points) on 16 vCPUs.", "Together these used 33 vCPU-minutes."]}}